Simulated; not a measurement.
{"property": "how strain changes a hop's barrier", "host": "bixbyite Y2O3", "formula": "Y2O3", "defect": "S on a site of O paired with a vacancy of O", "symbol": "S_O–v_O", "method": "Plane-wave PAW DFT, in a supercell of 160 sites with one k-point away from Γ, Gaussian smearing of 0.01 eV and no symmetry, at 0 K and without vibrations, dispersion or spin–orbit coupling. The starts are the lowest form and the highest saddle of the lowest path for long-range travel that a search with elastic bands had found in r²SCAN, without strain and with an older build. That path keeps the vacancy within 4.7 Å of the guest. r²SCAN relaxed the atoms to 0.005 eV/Å without strain, and to 0.01 at each strain of the series. The saddle, to twice those forces, came from a minimum-mode search that tested its curvature and order once but not its ends, and was mostly followed by relaxations across that mode and our own Newton steps along it. HSE06 and PBEsol each moved the atoms again, without strain. Each method has its own lattice and elastic constants, and its cutoff's middle is 570 eV in r²SCAN, 510 eV in HSE06 and 510 eV in PBEsol. Each relaxed cell was searched for lower electronic states. A strained one starts from the unstrained structure and magnetic order, so another form may come lower under strain. Dipoles come from the stress less the perfect supercell's, averaged over the defect's own symmetry.", "known_error": "This kind missed its check against measurements. The main methods missed five measured migration volumes, all small, by 93% of their mean size on average. Only one was in a host with a gap, germanium, where r²SCAN has the right sign but over twice the size. No saddle's anisotropy was checked. A migration volume can depend on the supercell's size, mostly in oxides and Ge. In r²SCAN a larger supercell changed 13 of 77 migration volumes by over 10% and 0.5 Å³, with a median of 19% among those. Ten of them were among the 32 in oxides, and two among the five in Ge.", "definitions": "Strain and stress are positive in tension. The conventional cell's a lies along x and its b in the plane of x and y, and tensors are listed as xx, yy, zz, yz, xz and xy. The elastic dipole is minus the formation energy's slope in the strain, with the atoms' chemical potentials fixed. The relaxation volume is that energy's slope in the pressure, where 1 Å³ is 6.24 meV/GPa. It's the crystal's change of volume at a fixed number of sites. An atom's listed neighbours are only its nearest, and may leave out bonds that are over about a tenth longer. So these volumes and the series leave out the new site that a vacancy's atom may take elsewhere, which its formation volume and enthalpy would include. The barrier is the saddle's energy over the lowest form's, which needn't lie beside it, and leaves out the defect's formation. The migration dipole is the saddle's less the mean over the lowest form's orientations, and a positive migration volume means that pressure raises the barrier. Under biaxial strain the crystal is a film on the named plane with a free face, and under uniaxial stress a bar along the named direction with free sides, both by linear elasticity. Slopes are for the printed orientation under each equivalent plane or direction. The series takes at each sign the one that lowers the energy most, as if the defect could turn, and does so for the form and the saddle separately, so it gives the easiest copy of this hop, which needn't be enough for long-range travel. The barrier's slopes hold only while a strain splits the lowest form's orientations by less than kT.", "notes": ["Another saddle on the path lay within 0.15 eV of this one, and could become the highest under strain.", "Another form lay within 0.15 eV of the lowest, and could fall below it under strain.", "This charge needn't be the stable one at a given Fermi level.", "At some strains the program doubted the state or energy of the lowest form (replaced_spins).", "In r²SCAN the search for lower electronic states lowered the saddle by 0.35 eV, and the values are for that lower state."], "host_crystal": {"space_group": "Ia-3", "a_b_c_Å": {"r²SCAN": [10.609, 10.609, 10.609], "HSE06": [10.587, 10.587, 10.587], "PBEsol": [10.544, 10.544, 10.544]}, "volume_per_atom_Å3": {"r²SCAN": 14.93, "HSE06": 14.83, "PBEsol": 14.65}, "bulk_modulus_GPa": {"r²SCAN": 149, "HSE06": 149, "PBEsol": 149}, "elastic_constants_in_r²SCAN_GPa": {"C11": 223, "C12": 112, "C44": 75}, "band_gap_eV": {"r²SCAN": 4.67, "HSE06": 5.69, "PBEsol": 4.12}, "gap_under_pressure_meV_per_GPa": {"r²SCAN": 27.2, "HSE06": 28.9, "PBEsol": 25.6}}, "lowest_form": {"charge": 0, "net_spin_μB": 0, "structure_in_r²SCAN": {"point_group_within_0.1_Å": "1", "in_words": "One S has 3 Y at 2.52 to 2.55 Å, 1 Y at 2.76 Å and 1 O at 2.92 Å, and lies 0.43 Å from a site of O, which in the perfect crystal has 4 neighbours at a mean 2.28 Å. A site of O, which in the perfect crystal has 4 neighbours at a mean 2.28 Å, is empty, with 4 Y at 2.29 to 2.47 Å from its middle. The host's other largest moves are Y by 0.36 Å.", "nearest_atoms_Å": ["S -1.31 0.37 -0.26", "Y 2.16 1.25 -1.13", "Y 2.53 -1.47 1.93", "Y -0.05 -1.64 -1.20", "Y 0.00 1.04 1.80", "Y -3.41 1.37 -1.23", "Y -2.82 -1.41 1.21", "O -1.68 2.48 -2.24"]}, "elastic_dipole_eV": {"r²SCAN": [14.8, 13.1, 14.3, 0.1, 5.3, -5.2], "HSE06": [14.9, 13.2, 14.4, 0.1, 5.3, -5.2], "PBEsol": [13.9, 12.4, 13.6, 0.2, 5.1, -4.9]}, "relaxation_volume_Å3": {"r²SCAN": 15.2, "HSE06": 15.2, "PBEsol": 14.3}}, "saddle": {"charge": 0, "net_spin_μB": 0, "structure_in_r²SCAN": {"point_group_within_0.1_Å": "1", "in_words": "One S has 3 Y at 2.50 to 2.66 Å and 1 Y at 3.08 Å, and lies 0.79 Å from a site of O, which in the perfect crystal has 4 neighbours at a mean 2.28 Å. One O lies between the sites, with 2 Y at 2.14 to 2.23 Å, 1 Y at 2.52 Å and 1 Y at 2.71 Å. A site of O, which in the perfect crystal has 4 neighbours at a mean 2.28 Å, is empty, with 2 Y at 2.15 to 2.29 Å and 2 Y at 2.44 to 2.45 Å from its middle. A site of O, which in the perfect crystal has 4 neighbours at a mean 2.28 Å, is empty, with 2 Y at 2.16 to 2.22 Å and 2 Y at 2.37 to 2.42 Å from its middle. The host's other largest moves are Y by 0.45 Å, O by 0.32 Å and Y by 0.30 Å. The largest moments, in μB, are -0.26 on Y, 0.20 on Y, -0.18 on Y and 0.18 on Y.", "nearest_atoms_Å": ["O -0.51 -0.15 -1.13", "S 1.15 -0.15 1.62", "Y -1.12 0.49 0.81", "Y 2.06 0.58 -1.61", "Y -0.34 -2.19 -2.01", "Y 2.23 2.97 1.10", "Y -2.92 0.07 -1.82", "Y -3.13 -2.36 1.01", "Y -0.47 3.08 -1.39", "Y 2.47 0.13 3.83", "Y 2.42 -2.38 0.95", "O -2.24 1.85 -0.57", "Y -0.40 -2.24 3.27"]}, "Bader_charges_and_volumes_in_r²SCAN": "S -1.43 e and 27.9 Å³; O -1.49 e and 15.4 Å³", "elastic_dipole_eV": {"r²SCAN": [8.6, 8.2, 12.2, 5.6, 4.9, -6.3], "HSE06": [9.0, 8.8, 12.8, 5.3, 4.8, -6.6], "PBEsol": [7.5, 6.5, 11.0, 5.3, 4.5, -6.3]}, "relaxation_volume_Å3": {"r²SCAN": 10.4, "HSE06": 10.9, "PBEsol": 9.0}}, "hop": {"largest_moves_between_its_ends": "O by (2.4, 2.9, 0.3) Å", "barrier_eV": {"r²SCAN": 2.06, "HSE06": 2.24, "PBEsol": 2.06}, "migration_dipole_eV": {"r²SCAN": [-5.5, -5.9, -1.9, 5.6, 4.9, -6.3], "HSE06": [-5.2, -5.4, -1.4, 5.3, 4.8, -6.6], "PBEsol": [-5.8, -6.8, -2.3, 5.3, 4.5, -6.3]}, "migration_volume_Å3": {"r²SCAN": -4.8, "HSE06": -4.3, "PBEsol": -5.4}, "slopes_of_the_barrier": {"meV_per_%_of_biaxial_strain": {"(0 0 1)": {"r²SCAN": 95, "HSE06": 93, "PBEsol": 103}, "(0 1 0)": {"r²SCAN": 15, "HSE06": 13, "PBEsol": 11}, "(1 0 0)": {"r²SCAN": 23, "HSE06": 17, "PBEsol": 32}}, "meV_per_%_of_strain_under_uniaxial_stress": {"[1 1 0]": {"r²SCAN": 114, "HSE06": 116, "PBEsol": 116}, "[1 -1 0]": {"r²SCAN": -37, "HSE06": -42, "PBEsol": -34}, "[1 0 -1]": {"r²SCAN": 64, "HSE06": 63, "PBEsol": 58}, "[1 0 1]": {"r²SCAN": -53, "HSE06": -52, "PBEsol": -49}, "[0 1 -1]": {"r²SCAN": 76, "HSE06": 71, "PBEsol": 77}, "[0 1 1]": {"r²SCAN": -57, "HSE06": -57, "PBEsol": -51}}}, "classical_rates_with_an_assumed_prefactor_of_1e13_per_s": {"at_400_°C": {"log10_of_hops_per_s": {"r²SCAN": -2.4, "HSE06": -3.7, "PBEsol": -2.5}, "factor_at_1_GPa_of_pressure": {"r²SCAN": 1.7, "HSE06": 1.6, "PBEsol": 1.8}, "range_of_the_methods_in_decades": 1.3}}}, "agreement_of_the_methods": "Each of the defect's volumes and slopes has 3 methods. Of the 12 that aren't close to zero, they agree on every sign, and their range is a median 10% of the largest size.", "series_in_r²SCAN": {"hydrostatic_pressure": {"volume_change_%": [-1.5, 0.0, 1.5], "pressure_GPa": [2.31, 0.0, -2.16], "lowest_form": {"change_in_formation_energy_meV": [210, 0, -219], "mean_distance_from_S_to_its_4_nearest_Y_Å": [2.581, 2.59, 2.601], "mean_distance_from_an_empty_site_of_O_to_its_neighbours_Å": [2.346, 2.366, 2.387]}, "saddle": {"change_in_formation_energy_meV": [142, 0, -152], "mean_distance_from_S_to_its_3_nearest_Y_Å": [2.582, 2.579, 2.578], "mean_distance_from_an_empty_site_of_O_to_its_neighbours_less_any_that_has_left_its_site_Å": [2.298, 2.311, 2.327]}, "barrier_eV": [1.995, 2.063, 2.131]}, "biaxial_strain_on_(0 0 1)_unless_another_is_named": {"strain_%": [-2.0, -1.0, 0.0, 1.0, 2.0], "stress_GPa": [-4.7, -2.29, 0.0, 2.16, 4.2], "volume_change_per_unit_strain": 0.99, "lowest_form": {"plane": ["(1 0 0)", "(1 0 0)", null, "(0 1 0)", "(0 1 0)"], "change_in_formation_energy_meV": [221, 118, 0, -168, -350], "mean_distance_from_S_to_its_4_nearest_Y_Å": [2.582, 2.586, 2.59, 2.599, 2.608], "mean_distance_from_an_empty_site_of_O_to_its_neighbours_Å": [2.33, 2.347, 2.366, 2.38, 2.395]}, "saddle": {"plane": ["(0 0 1)", "(0 0 1)", null, "(0 1 0)", "(0 1 0)"], "change_in_formation_energy_meV": [58, 37, 0, -141, -311], "mean_distance_from_S_to_its_3_nearest_Y_Å": [2.58, 2.581, 2.579, 2.585, 2.593], "mean_distance_from_an_empty_site_of_O_to_its_neighbours_less_any_that_has_left_its_site_Å": [2.306, 2.309, 2.311, 2.324, 2.338]}, "barrier_eV": [1.9, 1.981, 2.063, 2.089, 2.102]}, "uniaxial_stress_along_[1 1 0]_unless_another_is_named": {"strain_%": [-1.0, 0.0, 1.0], "stress_GPa": [-1.81, 0.0, 1.76], "volume_change_per_unit_strain": 0.4, "lowest_form": {"direction": ["[1 1 0]", null, "[1 0 1]"], "change_in_formation_energy_meV": [-9, 0, -132], "mean_distance_from_S_to_its_4_nearest_Y_Å": [2.592, 2.59, 2.598], "mean_distance_from_an_empty_site_of_O_to_its_neighbours_Å": [2.362, 2.366, 2.375]}, "saddle": {"direction": ["[1 1 0]", null, "[0 1 1]"], "change_in_formation_energy_meV": [-60, 0, -115], "mean_distance_from_S_to_its_3_nearest_Y_Å": [2.582, 2.579, 2.578], "mean_distance_from_an_empty_site_of_O_to_its_neighbours_less_any_that_has_left_its_site_Å": [2.311, 2.311, 2.312]}, "barrier_eV": [2.012, 2.063, 2.079]}}, "run_times": ["r²SCAN relaxation and search for lower states of the perfect supercell, in the DFT code (160 atoms): 117 s on 16 vCPUs (AMD EPYC).", "r²SCAN relaxation and search for lower states, in the DFT code (159 atoms): 1,513 s on 16 vCPUs (Intel Xeon 6975P-C).", "r²SCAN relaxations and searches for lower states under strain of the perfect supercell, in the DFT code, 7 runs (160 atoms): 205 to 550 s each on 16 vCPUs (AMD EPYC).", "r²SCAN relaxations and searches for lower states under strain, in the DFT code (159 atoms): 14,404 s on 16 vCPUs (Intel Xeon 6975P-C).", "r²SCAN saddle search and search for lower states, in the DFT code (159 atoms): 3,579 s on 16 vCPUs (AMD EPYC 9755).", "r²SCAN saddle searches and searches for lower states under strain, in the DFT code (159 atoms): 5,868 s on 16 vCPUs (AMD EPYC 9755).", "HSE06 relaxation and search for lower states of the perfect supercell, in the DFT code (160 atoms): 39 s on one H200.", "HSE06 relaxation and search for lower states, in the DFT code (159 atoms): 50 s on one H100.", "HSE06 saddle search and search for lower states, in the DFT code (159 atoms): 89 s on one H100.", "PBEsol relaxation and search for lower states of the perfect supercell, in the DFT code (160 atoms): 136 s on 8 vCPUs (AMD EPYC).", "PBEsol relaxation and search for lower states, in the DFT code (159 atoms): 453 s on 8 vCPUs (AMD EPYC 9755).", "PBEsol saddle search and search for lower states, in the DFT code (159 atoms): 738 s on 8 vCPUs (AMD EPYC 9755)."]}